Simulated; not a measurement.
{"formula": "SnVF4", "space_group": "C2/c", "property": "relaxed structure and formation energy", "method": {"name": "r²SCAN+U (U = 1 eV on V)", "program": "dft", "known_error": "On oxides and halides with a U in our tests, it missed measured formation enthalpies by 0.03 eV per atom and volumes by 1% on average. Its competing phases and elements may have used any of our builds. Put on one zero, their energies agreed within 0.13 meV per atom in nine of ten, but about one magnetic run in fifty ended in another state."}, "notes": ["A learned potential took the relaxation's first steps, and DFT finished it. No distortion of lower symmetry was looked for, except any that an order of spins or orbitals brings, so the crystal may be unstable against one.", "The values with spin–orbit coupling rest on a further run, with no atom moved and the spins started along c. All the others leave it out.", "The hull is built from a list of measured and predicted phases of these elements, in the same method. Most of those were relaxed by a learned potential and then loosely by DFT, which in a few left the potential's cell as it was.", "The energies of the metals with a U, and of O₂, F₂ and Cl₂, each have a shift that is fitted to measured formation enthalpies.", "In our tests on fluorides of Cr and Co, the method favoured the metal's higher valence by about 0.2 eV per metal atom, which bears on the energy above the hull.", "A label such as F1 counts that element's sites, in the structure's order.", "The formation energy is relative to grey Sn, V's fitted energy and F₂'s fitted energy.", "Our list of phases has no other structure of this formula, so none was compared.", "In our tests on five chlorides and bromides, the gap in r²SCAN with a U was up to 1.5 eV too narrow. We have tested no fluoride, whose gap may be several eV too narrow.", "r²SCAN+U can choose the wrong magnetic order, or give one to a crystal that really has none."], "structure": {"cell": {"a": 7.306, "b": 11.229, "c": 5.229, "beta": 125.08}, "sites": [["Sn", "4e", 0, 0.1496, 0.25], ["V", "4e", 0, 0.5784, 0.25], ["F", "8f", 0.1511, 0.2871, 0.6437], ["F", "8f", 0.1977, 0.451, 0.2267]], "relaxed_in": "r²SCAN+U (U = 1 eV on V)", "before_relaxation": {"source": "a calculated one from the Alexandria database", "space_group": "C2/c", "cell": {"a": 7.459, "b": 11.492, "c": 5.409, "beta": 127.26}, "sites": [["Sn", "4e", 0, 0.1476, 0.25], ["V", "4e", 0, 0.5806, 0.25], ["F", "8f", 0.1546, 0.2886, 0.6502], ["F", "8f", 0.2084, 0.4577, 0.2324]]}}, "values": {"formation_energy_eV_per_atom": -2.626, "energy_above_hull_meV_per_atom": 108, "band_gap_eV": 1.17, "gap_is_direct": false, "least_direct_gap_eV": 1.25, "density_g_per_cm3": 4.65, "volume_Å3_per_atom": 14.63, "magnetic_order": "antiferromagnetic", "kind_of_order_is_decided_in_this_method": true, "net_moment_μB_per_formula_unit": 0.0, "formation_energy_with_spin_orbit_eV_per_atom": -2.62, "band_gap_with_spin_orbit_eV": 1.14, "dimensions_of_bonding": 3, "is_polar": false, "nearest_neighbours_Å": {"V–F": 2.07, "Sn–F": 2.29}, "neighbours": {"Sn": "6 F (2 at 2.29, 2 at 2.38 and 2 at 2.59 Å) [2 more F at 3.09 Å]", "V": "6 F (2 at 2.07, 2 at 2.09 and 2 at 2.12 Å) [VF₆ octahedron, angles 81 to 109°]", "F1": "1 V at 2.12 Å and 2 Sn at 2.29 and 2.38 Å", "F2": "2 V at 2.07 and 2.09 Å (99° apart) and 1 Sn at 2.59 Å"}, "shortest_distances_of_other_pairs_Å": {"V–V": 3.15, "Sn–V": 3.74, "Sn–Sn": 3.78}, "lowest_mixture_of_other_formulas": [{"formula": "VF3", "space_group": "R-3c", "share_of_atoms": 0.667, "formation_energy_eV_per_atom": -3.193, "structure_is_from": "the Materials Project"}, {"formula": "SnF2", "space_group": "Pbcn", "share_of_atoms": 0.25, "formation_energy_eV_per_atom": -2.42, "structure_is_from": "our own calculations"}, {"formula": "Sn", "share_of_atoms": 0.083}], "energy_above_that_mixture_meV_per_atom": 108}, "notes_on_the_results": {"notes": ["Through its 6 F, Sn shares edges with 2 Sn, and corners with 8 V. Through its 6 F, V shares edges with 2 V, and corners with 8 Sn.", "The SnF₂ in the mixture lies 4 meV per atom below a measured form, which is in space group C2/c (COD 1523455).", "Occupations of the d shells' natural orbitals, out of 1 for each spin, with U = 1 eV on V: V, majority 1.00, 0.99, 0.98, 0.11 × 2 and minority 0.10, 0.09, 0.04 × 2, 0.03.", "The band gap is indirect, from a point near k = (0.58, 0, −0.07) to a point near k = (0.5, 0.01, −0.56). The least direct gap lies at a point near k = (0.51, 0.01, −0.56). Here k is in the reciprocal axes of the conventional cell."]}, "run_times": {"relaxation_and_ground_state": ["The learned potential PET-OMat, first guess at the structure, which DFT may not use (12 atoms): 11 s on 4 vCPUs (AMD EPYC).", "r²SCAN+U single point, 9 runs: from 8 s (12 atoms, 60 k-points, light settings) to 22 s (24 atoms, 30 k-points, spin-polarised, light settings) on 4 vCPUs (AMD EPYC), summing to 2.2 min.", "r²SCAN+U single point, 8 runs (spin-polarised): from 7 s (24 atoms, 30 k-points, light settings) to 19 s (12 atoms, 224 k-points) on 16 vCPUs (AMD EPYC), summing to 84 s.", "r²SCAN+U relaxation, 2 runs (12 atoms, spin-polarised, 7 steps): 14 s (48 k-points) and 20 s (60 k-points) on 16 vCPUs (AMD EPYC).", "r²SCAN+U single point with band energies, 3 runs (12 atoms, 224 k-points, spin-polarised): from 18 s (bands at 44 k-points) to 21 s (bands at 34 k-points) on 16 vCPUs (AMD EPYC), summing to 58 s.", "r²SCAN+U single point with band energies (12 atoms, 36 k-points, bands at 13 k-points, spin-polarised): 17 s on 4 vCPUs (AMD EPYC).", "r²SCAN+U+SOC single point with band energies (12 atoms, 36 k-points, bands at 13 k-points): 40 s on 16 vCPUs (AMD EPYC).", "Together these used 68 vCPU-minutes."]}}